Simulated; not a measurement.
{"formula": "RbKAgH3", "space_group": "P2_1/m", "property": "electric field gradients and quadrupole couplings", "method": {"name": "r²SCAN", "program": "dft", "known_error": "In our tests on 74 crystals, 83 quadrupole couplings of various elements lay typically 10% from the measured ones, and within 25% four times in five, though small ones can be far off."}, "notes": ["The gradients are for atoms at rest. Vzz is the tensor's principal value of largest size. A coupling is the size of eQVzz/h, for the isotope's tabulated quadrupole moment Q (Stone, IAEA, INDC(NDS)-0833, 2021). A site's number counts its element's sites in the structure's order.", "Our tests had no ²H.", "The remaining notes are on the crystal's structure and ground state.", "The gap in r²SCAN is typically 20 to 30% too narrow, by our tests."], "structure": {"cell": {"a": 7.149, "b": 4.255, "c": 9.53, "beta": 105.66}, "sites": [["Rb", "2e", 0.0058, 0.25, 0.2915], ["K", "2e", 0.4645, 0.25, 0.6558], ["Ag", "2e", 0.3295, 0.25, 0.0162], ["H", "2e", 0.2512, 0.25, 0.8339], ["H", "2e", 0.3678, 0.25, 0.1983], ["H", "2e", 0.7557, 0.25, 0.5114]], "relaxed_in": "r²SCAN", "starting_structure": "a calculated one from the Alexandria database"}, "values": {"sites": {"Rb": {"Vzz_1e21_V_per_m2": -1.25, "asymmetry": 0.7, "isotope": "87Rb", "quadrupole_coupling_size_MHz": 4.05, "highest_NQR_line_MHz": 2.18}, "K": {"Vzz_1e21_V_per_m2": 0.81, "asymmetry": 0.35, "Vzz_axis": "at 82° to the line to its nearest atom, an H", "isotope": "39K", "quadrupole_coupling_size_MHz": 1.18, "highest_NQR_line_MHz": 0.599}, "Ag": {"Vzz_1e21_V_per_m2": -35.1, "asymmetry": 0.03}, "H1": {"Vzz_1e21_V_per_m2": 0.89, "asymmetry": 0.03, "isotope": "2H", "quadrupole_coupling_size_MHz": 0.061, "highest_NQR_line_MHz": 0.047}, "H2": {"Vzz_1e21_V_per_m2": 0.85, "asymmetry": 0.07, "isotope": "2H", "quadrupole_coupling_size_MHz": 0.059, "highest_NQR_line_MHz": 0.045}, "H3": {"Vzz_1e21_V_per_m2": -0.01, "asymmetry": 0.12, "isotope": "2H", "quadrupole_coupling_size_MHz": 0.0007, "highest_NQR_line_MHz": 0.0005}}}, "ground_state": {"method": "r²SCAN", "program": "dft", "energy_above_hull_meV_per_atom": 48, "magnetic_order": "none"}, "run_times": {"this_property": ["r²SCAN single point with electric field gradients (12 atoms, 144 k-points): 18 s on 4 vCPUs (Intel Xeon)."]}}